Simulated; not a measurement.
{"film": "amorphous WO₃", "guest": "Al", "method": "Plane-wave PAW DFT in our DFT code, at Γ, in fixed periodic cells with one added atom of the guest. Many starts were proposed by a learned potential, and r²SCAN found every structure here, with a cutoff of 330 eV, coarse grids and a held total spin. Energies are single points at those structures, with a free spin and the program's search for lower electronic states, in r²SCAN, r²SCAN+rVV10 and PBEsol at 570 eV, and in HSE06 and DD-PBE0 at 510 eV. (The cutoffs are smooth, and the program's warnings quote their upper ends, 10% higher.) Another method may prefer another site, spin or path than r²SCAN's. DD-PBE0 is PBE0 with 1/ε∞ of exact exchange, here 0.29. A full shell with a wide gap was tested for a magnetic state only in r²SCAN. There is no spin–orbit coupling, and no thermal or zero-point term. A cell's highest filled and lowest empty Kohn–Sham levels are given where they lie at the guest, shifted for its images, which can put them outside the gap.", "cells": "The film is modelled by 6 periodic cells, with no surface, which were chosen from 7 for a low energy and a wide gap. First the learned potential PET-MAD-S 1.6 quenched them from the melt at a median rate of about 70 K/ps, with springs to keep hot anions from pairing. r²SCAN, in an earlier build of our DFT code, then aged each by keeping whichever of over 100 local disturbances lowered it, and r²SCAN+rVV10 relaxed it to zero stress. The cells that are wide enough to use are open ones, with large voids and many terminal O. This record uses 2 of them.", "check_against_measurements": "We found no measured energy of solution or charge level to check these against. Ten ions' bonds in silica, two silicate glasses and As₂Se₃ were a mean of 3.7% from those in X-ray absorption, and mostly too long, which missed our mark of 3%. The measured ions have compensating charges nearby, which these lack, and six are in a glass of another composition.", "known_errors": "Cells scatter by a median 0.14 eV, and in 10 trials another seed's first search moved the stablest energy by a mean of 0.15 eV (each about 6% of a typical one), and at worst by 0.65 eV. In cells four times as large, 9 energies at charge +1 moved by a mean of 0.02 eV (about 1%), 16 at +2 by 0.10 eV (2%), and 10 at higher charges by 0.25 eV (5%), and at worst by 0.53 eV. About a tenth of charged sites have a potential that is centred away from the guest, and can be further off. VASP's r²SCAN, at the same structures, differed from 21 energies of solution by a mean of 0.04 eV (1.5%). A search twice as hard found a site over 0.1 eV lower for 16 of 81 charges, and ended that much higher for 3. Real films have rarer and deeper sites, and other defects, than a few small cells do, and their density may differ.", "film_alone": {"atoms_in_a_cell": {"O": 81, "W": 27}, "density_g_per_cm3": 5.0, "gap_at_Γ_eV": {"r²SCAN": 2.71, "r²SCAN+rVV10": 2.71, "PBEsol": 2.35, "HSE06": 3.7, "DD-PBE0": 4.81}}, "definitions": "An energy of solution is that of moving one atom from its own crystal (fcc Al, relaxed in each semilocal method on a dense mesh), or from the vacuum, to the lowest site found in a cell. Any electrons go to or from the middle of that method's gap. A real contact sets another Fermi level, and each eV higher adds the charge × 1 eV, so a negative energy needn't mean that the metal dissolves. A charge is the whole cell's, and needn't be the guest's oxidation state. Its images are corrected by Kumagai and Oba's scheme. Charges from 0 to +3 were tried. A learned potential relaxed over 100 starts in a cell, in its voids and its bonds, and at each charge r²SCAN relaxed the lowest few and some others. In cell 1 r²SCAN also started from low sites found there for In, Ga and Ir. In cell 2 r²SCAN also started from low sites found there for Ir, Ga and Co. The guest replaces no atom, so a slow reaction with the film could end lower. A charge has values only if r²SCAN leaves no loose electron, hole or spin in the film in at least half of the cells, though the film's own bonds may take up or give a pair of electrons. A level under 0 or over the gap lies in a band. Two of the film's atoms count as bonded up to 0.33 Å over their covalent radii's sum, unless both are Si, Ge, B or P and they share two or more N, O or C neighbours. A bond is listed as broken or made only if their distance also changes by over 0.5 Å, and a metal's contacts with metals, Si or Ge aren't listed.", "stablest_charge_at_mid-gap": {"r²SCAN": "+3", "r²SCAN+rVV10": "+3", "PBEsol": "+3", "HSE06": "+3", "DD-PBE0": "+3"}, "its_mean_energy_of_solution_eV": {"from_its_crystal": {"r²SCAN": -8.99, "r²SCAN+rVV10": -8.74, "PBEsol": -8.08}, "from_the_free_atom": {"r²SCAN": -12.58, "r²SCAN+rVV10": -12.48, "PBEsol": -11.89, "HSE06": -13.36, "DD-PBE0": -13.6}}, "references'_moments_μB": {"the_free_atom": 1.0}, "methods_agree_on": {"the_sign_from_its_crystal": true, "the_sign_from_the_free_atom": true}, "by_charge": {"+3": {"mean_from_its_crystal_eV": {"r²SCAN": -8.99, "r²SCAN+rVV10": -8.74, "PBEsol": -8.08}, "mean_from_the_free_atom_eV": {"r²SCAN": -12.58, "r²SCAN+rVV10": -12.48, "PBEsol": -11.89, "HSE06": -13.36, "DD-PBE0": -13.6}, "r²SCAN_lowest_sites": {"cell 1": {"from_its_crystal_eV": -8.89, "charge_correction_in_that_eV": 0.31, "film's_bonds_changed": {"broken": {"W–O": 20}, "made": {"W–O": 18}}, "neighbours_Å": "O 1.78, O 1.79, O 1.79, O 1.88, O 1.99", "guest's_Bader_charge_e": 2.62, "cell's_moment_μB": 0, "atoms_within_3.6_Å_of_the_guest_xyz": "O -1.21 -1.22 -0.47; O 1.65 -0.33 -0.61; O -0.76 1.44 0.75; O 0.37 -0.70 1.71; O -0.32 0.79 -1.79; O 0.68 -3.23 -0.95; W -1.76 -2.57 -1.51; W -1.77 2.27 1.98; W -0.67 0.24 -3.42; O -0.96 -1.49 -3.07; W 3.06 -1.04 -1.47"}, "cell 2": {"from_its_crystal_eV": -9.09, "charge_correction_in_that_eV": 0.33, "film's_bonds_changed": {"broken": {"W–O": 19}, "made": {"W–O": 11}}, "neighbours_Å": "O 1.87, O 1.88, O 1.88, O 1.89, O 1.92, O 1.93", "guest's_Bader_charge_e": 2.63, "cell's_moment_μB": 0, "atoms_within_3.6_Å_of_the_guest_xyz": "O 1.10 -1.50 0.15; O -1.30 -0.64 1.18; O -0.88 -0.84 -1.43; O 1.31 0.74 -1.14; O -1.17 1.49 -0.32; O 0.73 0.88 1.56; W -2.46 0.51 1.82; W -0.33 -1.03 -3.10; O -1.58 2.01 2.22; O 3.38 0.35 0.57; W 3.06 1.03 -1.28; W 0.52 2.18 2.77"}}}}, "charges_with_no_value": {"0": "In r²SCAN an electron lies in the film, away from the guest, in most or all of the cells.", "+1": "In r²SCAN an electron lies in the film, away from the guest, in most or all of the cells.", "+2": "In r²SCAN an electron lies in the film, away from the guest, in most or all of the cells."}, "doubts": ["Some of these results are doubtful; see the notes after them."], "notes_on_the_results": {"doubts": ["At charge +3 in cell 1, the film ends 0.56 eV lower in r²SCAN once the guest is taken out again, and that gain isn't counted."]}, "run_times": ["the guest's starting places, by geometry alone, 2 runs: 5 s each on 4 vCPUs (AMD EPYC).", "relaxations with a learned potential, and not DFT, 16 runs (109 atoms): 8 to 22 s each on one shared H100.", "relaxations at each charge, in r²SCAN at the searches' cutoff, in our DFT code, 2 runs (109 atoms): 1,467 to 2,135 s each on 8 vCPUs (AMD EPYC, Intel Xeon).", "relaxations at each charge, in r²SCAN at the searches' cutoff, in our DFT code, 4 runs (109 atoms): 2 to 205 s each on 4 vCPUs (AMD EPYC, Intel Xeon).", "relaxations of the film with the guest taken out, in r²SCAN at the searches' cutoff, in our DFT code, 4 runs (108 atoms): 169 to 666 s each on 4 vCPUs (AMD EPYC, AMD EPYC 9755).", "single points in r²SCAN, with the search for lower states, in our DFT code, 4 runs (108 atoms): 105 to 595 s each on 8 vCPUs (AMD EPYC 9755).", "single points in r²SCAN, then r²SCAN+rVV10, then PBEsol, with the search for lower states, in our DFT code, 4 runs (108 to 109 atoms): 149 to 248 s each on 8 vCPUs (AMD EPYC, AMD EPYC 9755).", "single points in HSE06, then DD-PBE0, with the search for lower states, in our DFT code, 2 runs (108 atoms): 16 to 29 s each on one H200.", "single points in HSE06, then DD-PBE0, with the search for lower states, in our DFT code, 2 runs (109 atoms): 22 to 25 s each on one H100.", "the free atom in r²SCAN, in our DFT code (1 atoms): 227 s on 8 vCPUs (AMD EPYC).", "the free atom in r²SCAN+rVV10, in our DFT code (1 atoms): 298 s on 8 vCPUs (AMD EPYC).", "the free atom in PBEsol, in our DFT code (1 atoms): 52 s on 8 vCPUs (AMD EPYC).", "the free atom in HSE06, in our DFT code (1 atoms): 107 s on 8 vCPUs (AMD EPYC).", "the free atom in DD-PBE0, in our DFT code (1 atoms): 121 s on 8 vCPUs (AMD EPYC).", "the guest's own crystal, relaxed in r²SCAN, in our DFT code (1 atoms): 9 s on 8 vCPUs (AMD EPYC).", "the guest's own crystal, relaxed in r²SCAN+rVV10, in our DFT code (1 atoms): 8 s on 8 vCPUs (AMD EPYC).", "the guest's own crystal, relaxed in PBEsol, in our DFT code (1 atoms): 6 s on 8 vCPUs (AMD EPYC)."]}